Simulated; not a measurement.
{"series": "Reductive elimination of H–NHtBu from MH(NHtBu), in the gas", "what_changes": "the central atom, M", "about": "These values are gathered from the members' own records, and the series may have further members that aren't given here. A pair of members is compared in the methods that have both. The methods disagree on it if two put it in opposite orders, each by more than any stated margin, and it's otherwise too close to tell if one is within that margin. Signs are counted likewise. A percentage is null where the mean size is within the margin. Agreement between methods doesn't show that they're right.", "quantities": [{"quantity": "the reaction's enthalpy at 298 K, in kJ/mol", "methods_and_checks": ["Single points, in Gaussian bases, on PBE0-D3(BJ) structures, with shared vibrational and spin–orbit terms. CCSD(T) is in a triple-zeta basis, with MP2's correction to quadruple zeta. A member may never have been made. The check that follows covers only the members that are marked as within it. On 16 measured enthalpies of reductive elimination (of H2, CH4, SiH4 or a halogen, mostly from groups 13 and 14), ωB97M-V is off by a mean of 11 kJ/mol (3.7%), and passes the marks that were set beforehand."], "members": [{"member": "ZnH(NHtBu)", "note": "In ωB97M-V, the saddle is a mixture of spins (⟨S²⟩ is 0.20, against 0.00 for a pure singlet), and its energy isn't corrected for that.", "ωB97M-V": 1.5, "PBE0-D3(BJ)": 1.1, "r²SCAN-D4": 22.5, "ωB97M(2)": 9.4, "CCSD(T)": 18.9}, {"member": "SeH(NHtBu)", "ωB97M-V": 111.0, "PBE0-D3(BJ)": 123.5, "r²SCAN-D4": 123.6, "ωB97M(2)": 120.8, "CCSD(T)": 113.4}, {"member": "TeH(NHtBu)", "note": "Te has a degenerate ground state, whose spin–orbit lowering (about 27 kJ/mol to first order) is treated only roughly, and may be missed in part or wholly. Every method shares that error.", "ωB97M-V": 44.4, "PBE0-D3(BJ)": 56.3, "r²SCAN-D4": 52.3, "ωB97M(2)": 54.9, "CCSD(T)": 50.8}], "agreement": {"margin": 4.0, "all methods": {"on_each_member's_sign": {"agree": 2, "disagree": 0, "too_close_to_tell": 1}, "on_each_pair's_order": {"agree": 3, "disagree": 0}}, "PBE0-D3(BJ) against ωB97M-V": {"on_each_member's_sign": {"agree": 2, "disagree": 0, "too_close_to_tell": 1}, "on_each_pair's_order": {"agree": 3, "disagree": 0}, "mean_difference": 8.0, "mean_absolute_difference_as_percent_of_the_mean_size": 15.8, "mean_absolute_difference_in_changes_between_members_as_percent_of_their_mean_size": 11.8}, "r²SCAN-D4 against ωB97M-V": {"on_each_member's_sign": {"agree": 2, "disagree": 0, "too_close_to_tell": 1}, "on_each_pair's_order": {"agree": 3, "disagree": 0}, "mean_difference": 13.8, "mean_absolute_difference_as_percent_of_the_mean_size": 26.4, "mean_absolute_difference_in_changes_between_members_as_percent_of_their_mean_size": 12.0}, "ωB97M(2) against ωB97M-V": {"on_each_member's_sign": {"agree": 2, "disagree": 0, "too_close_to_tell": 1}, "on_each_pair's_order": {"agree": 3, "disagree": 0}, "mean_difference": 9.4, "mean_absolute_difference_as_percent_of_the_mean_size": 18.0, "mean_absolute_difference_in_changes_between_members_as_percent_of_their_mean_size": 2.4}, "CCSD(T) against ωB97M-V": {"on_each_member's_sign": {"agree": 2, "disagree": 0, "too_close_to_tell": 1}, "on_each_pair's_order": {"agree": 3, "disagree": 0}, "mean_difference": 8.73, "mean_absolute_difference_as_percent_of_the_mean_size": 16.7, "mean_absolute_difference_in_changes_between_members_as_percent_of_their_mean_size": 13.7}}}, {"quantity": "the saddle point's enthalpy over the separate reactants at 298 K, in kJ/mol", "methods_and_checks": ["Single points, in Gaussian bases, on PBE0-D3(BJ) structures, with shared vibrational and spin–orbit terms. CCSD(T) is in a triple-zeta basis, with MP2's correction to quadruple zeta. A member may never have been made. The check that follows covers only the members that are marked as within it. A check on 9 measured activation energies (of β-hydride elimination from alkyls of B, Al and Ga, and of the decay of SiH4, Si2H6 and GeH4) missed its marks, as only 5 gave a saddle in PBE0. With ωB97M-V added for such saddles, 9 of the same cases give one, and ωB97M-V is off by a mean of 10 kJ/mol (6.3%), and most on Si2H6, whose saddle lies under its products. Its changes between like molecules are 83% off, and too few are clear for a verdict."], "members": [{"member": "ZnH(NHtBu)", "note": "In ωB97M-V, the saddle is a mixture of spins (⟨S²⟩ is 0.20, against 0.00 for a pure singlet), and its energy isn't corrected for that.", "ωB97M-V": 271.9, "PBE0-D3(BJ)": 250.3, "r²SCAN-D4": 240.7, "ωB97M(2)": 272.6, "CCSD(T)": 250.3}, {"member": "SeH(NHtBu)", "note": "The saddle is a singlet, and leads to products of that spin or to their complex. Reaching the triplet product needs a change of spin, and a saddle in that spin may lie lower.", "ωB97M-V": 145.1, "PBE0-D3(BJ)": 137.0, "r²SCAN-D4": 130.3, "ωB97M(2)": 142.4, "CCSD(T)": 138.4}, {"member": "TeH(NHtBu)", "note": "The saddle is a singlet, and leads to products of that spin or to their complex. Reaching the triplet product needs a change of spin, and a saddle in that spin may lie lower. Te has a degenerate ground state, whose spin–orbit lowering (about 27 kJ/mol to first order) is treated only roughly, and may be missed in part or wholly. Every method shares that error.", "ωB97M-V": 146.8, "PBE0-D3(BJ)": 135.8, "r²SCAN-D4": 128.9, "ωB97M(2)": 141.6, "CCSD(T)": 137.4}], "agreement": {"margin": 4.0, "all methods": {"on_each_member's_sign": {"agree": 3, "disagree": 0}, "on_each_pair's_order": {"agree": 2, "disagree": 0, "too_close_to_tell": 1}}, "PBE0-D3(BJ) against ωB97M-V": {"on_each_member's_sign": {"agree": 3, "disagree": 0}, "on_each_pair's_order": {"agree": 2, "disagree": 0, "too_close_to_tell": 1}, "mean_difference": -13.6, "mean_absolute_difference_as_percent_of_the_mean_size": 7.2, "mean_absolute_difference_in_changes_between_members_as_percent_of_their_mean_size": 10.6}, "r²SCAN-D4 against ωB97M-V": {"on_each_member's_sign": {"agree": 3, "disagree": 0}, "on_each_pair's_order": {"agree": 2, "disagree": 0, "too_close_to_tell": 1}, "mean_difference": -21.3, "mean_absolute_difference_as_percent_of_the_mean_size": 11.3, "mean_absolute_difference_in_changes_between_members_as_percent_of_their_mean_size": 12.9}, "ωB97M(2) against ωB97M-V": {"on_each_member's_sign": {"agree": 3, "disagree": 0}, "on_each_pair's_order": {"agree": 2, "disagree": 0, "too_close_to_tell": 1}, "mean_difference": -2.4, "mean_absolute_difference_as_percent_of_the_mean_size": 1.5, "mean_absolute_difference_in_changes_between_members_as_percent_of_their_mean_size": 4.7}, "CCSD(T) against ωB97M-V": {"on_each_member's_sign": {"agree": 3, "disagree": 0}, "on_each_pair's_order": {"agree": 2, "disagree": 0, "too_close_to_tell": 1}, "mean_difference": -12.6, "mean_absolute_difference_as_percent_of_the_mean_size": 6.7, "mean_absolute_difference_in_changes_between_members_as_percent_of_their_mean_size": 11.8}}}]}